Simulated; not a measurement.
{"formula": "Sc3MgRu2", "space_group": "P4/mmm", "property": "surface energy and work function", "of": {"face": "(1 0 0)", "termination": "half a plane of MgRu2, with 3 Sc at 1.62 Å beneath it as cut"}, "method": {"name": "r²SCAN on a slab", "program": "dft", "known_error": "In our r²SCAN tests, work functions were 0.2 eV too low on average and up to 0.7 (37 faces of 16 crystals), and five elements' mean surface energies within 21% of measurement; compounds' are untested."}, "notes": ["The surface stress is rough: in our test on one face of a metal, it went from 0.8 to 1.9 N/m with the mesh and the thickness.", "The cut leaves half of one plane on each side, and a face that ends in a whole plane can have very different values.", "The cut breaks 22.9 Sc–Ru (2.70 to 2.82 Å), 11.4 Sc–Mg (3.26 Å), 8.6 Sc–Sc (3.24 Å) and 2.9 Mg–Mg (3.24 Å) bonds per nm², for the two new faces together.", "The slab is bare and stoichiometric. A learned potential (PET-OMat) chose its cut and starting positions, from which r²SCAN relaxed it. A reconstruction may have been missed, and no other thickness was tried."], "structure": {"cell": {"a": 3.243, "c": 10.778}, "sites": [["Sc", "1a", 0, 0, 0], ["Sc", "2g", 0, 0, 0.2852], ["Mg", "1d", 0.5, 0.5, 0.5], ["Ru", "2h", 0.5, 0.5, 0.1528]], "relaxed_in": "r²SCAN", "starting_structure": "a calculated one from the Materials Project", "slab": {"atoms": 60, "thickness_A": 16.2, "surface_cell": {"a": 3.24, "b": 21.56, "gamma": 90.0}}}, "values": {"surface_energy_J_per_m2": 1.84, "work_function_eV": 3.45, "tensile_surface_stress_averaged_over_directions_N_per_m": 0.9, "outer_atoms_move_out_from_slab_middle_A": {"Mg": 0.21, "Ru": -0.33}}, "ground_state": {"method": "r²SCAN", "program": "dft", "energy_above_hull_meV_per_atom": 0, "magnetic_order": "none"}, "notes_on_the_results": {"notes": ["Another cut of this face gives 1.92 J/m², as the mean of its two sides.", "Another cut of this face gives 1.66 J/m²."]}, "run_times": {"this_property": ["The learned potential PET-OMat, first guess at the structure, which DFT may not use (6 atoms): 10 s on 4 vCPUs (AMD EPYC).", "The learned potential PET-OMat, screening and relaxations of candidate slabs, 3 runs (at most 112 atoms): from 75 s (1 face) to 4.0 min (14 faces) on 16 vCPUs, summing to 6.6 min.", "r²SCAN relaxation in a fixed cell, 5 runs (cell with vacuum): from 7 s (6 atoms, 144 k-points, 5 steps) to 11 min (60 atoms, 24 k-points, 15 steps) on 16 vCPUs (AMD EPYC), summing to 17 min.", "r²SCAN single point, 4 runs (6 atoms): from 11 s (2,023 k-points) to 38 s (1,785 k-points) on 4 vCPUs, summing to 93 s.", "r²SCAN single point, 5 runs: from 16 s (12 atoms, 1,020 k-points) to 2.9 min (60 atoms, 51 k-points, cell with vacuum) on 16 vCPUs (AMD EPYC), summing to 7.1 min.", "Together these used 8.4 vCPU-hours.", "These runs were for 5 cuts of its faces together."]}}